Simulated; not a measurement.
{"formula": "Cs2KU2Si4O14", "space_group": "P2/m", "property": "magnetic ordering temperature, exchange couplings and magnons", "method": {"name": "r²SCAN+U (U = 1 eV on uranium) fit to collinear orders' energies, with a classical Monte Carlo", "program": "The DFT code and UppASD 6.0.2", "known_error": "Our tests had too few crystals with such spins to give its error."}, "notes": ["These values belong to the calculated collinear order, which may well not be the real one, and another order would have others.", "The couplings are from the energies of collinear orders, with the relaxed crystal held. 21 runs were made, in cells of up to 46 atoms. The k-meshes have 18 to 30 points.", "The Curie–Weiss temperature is much rougher than an ordering temperature, and can have the wrong sign where couplings compete.", "With a U the couplings and magnons may still be too strong. Classical spins order too low, which can hide that in the temperature.", "An element's sites are numbered as they come in the structure.", "The remaining notes are on the crystal's structure and ground state.", "The ground state's moments on uranium are the spins alone, without the orbital moments that spin–orbit coupling brings. The real moments on uranium, and their order, may be quite different, or they may vanish.", "In our tests on UO₂, CeO₂ and CeF₃, the gap in r²SCAN+U was about 1 to 3 eV too narrow (against the measured gaps in Chen and Kaltsoyannis, J. Phys. Chem. C 126, 11426, 2022; Lukens et al., Chemical Science, 2023; and Itoh et al., Journal of Luminescence, 2009).", "With spin–orbit coupling a gap in r²SCAN+U is usually too narrow, so it needn't be nearer the real one than the gap without.", "r²SCAN+U can choose the wrong magnetic order, or give one to a crystal that really has none.", "With a U, an order of the f orbitals can distort a crystal far more than it really does."], "caution": "The crystal's structure or ground state is in some doubt; see the notes after the results.", "structure": {"cell": {"a": 7.222, "b": 7.635, "c": 7.293, "beta": 108.26}, "sites": [["Cs", "2m", 0.2178, 0, 0.7852], ["K", "1b", 0, 0.5, 0], ["U", "1e", 0.5, 0.5, 0], ["U", "1f", 0, 0.5, 0.5], ["Si", "4o", 0.3099, 0.205, 0.3085], ["O", "2l", 0.5, 0.2029, 0.5], ["O", "2m", 0.2524, 0, 0.2486], ["O", "2n", 0.2587, 0.5, 0.7685], ["O", "4o", 0.1258, 0.2933, 0.3518], ["O", "4o", 0.3577, 0.2938, 0.1281]], "relaxed_in": "r²SCAN+U (U = 1 eV on uranium)", "starting_structure": "a measured one from the Crystallography Open Database"}, "values": {"curie_temperature_K": null}, "ground_state": {"method": "r²SCAN+U", "program": "dft", "energy_above_hull_meV_per_atom": 0, "magnetic_order": "ferrimagnetic", "kind_of_order_is_decided_in_this_method": false}, "notes_on_the_results": {"notes": ["Because of the f moments of U, none of the figures below is given as a value.", "They are fitted to E = −Σ J e·e over pairs of unit vectors, so a positive J favours parallel spins. There are 10 couplings, out to 8.5 Å, which take in those of longer bonds. Of the couplings, 6 are too small to tell from none, and taken as none. The fit misses the energies by 0.00 meV per spin, where those energies span 2.2 meV per spin. The spins are U1 1.0 and U2 2.0 μB, by the orders' net moments. Spin–orbit coupling is left out, and the functional describes the f moments of U badly, so what follows may be far from the truth. One of the orders lies 0.13 meV per spin below the calculated order.", "The chief couplings in meV, each with the first atom's number of such neighbours and how their spins lie: U1–U2 −1.03 (2 at 4.25 Å, opposed), +0.06 (2 at 5.88 Å, opposed); U1–U1 −0.01 (2 at 7.22 Å, parallel); U2–U2 +0.09 (2 at 8.51 Å, parallel).", "All of one atom's couplings add up to: U1 +1.93, U2 +2.13 meV. In such a sum each counts as positive where it favours this order. In the model, parallel spins lie 1.9 meV per spin above this order, with the structure held.", "Cooled in UppASD, the model ends in a spiral or canted state, 0.12 meV per spin below this order. That gain is 10.8% of the cooled state's energy. In that state the U1–U2 pairs at 5.88 Å that are opposed in this order have a mean cosine of +1.00, and the U1–U1 pairs at 7.22 Å that are parallel in this order have a mean cosine of −1.00.", "In a classical Monte Carlo (UppASD) the cooled state orders at 2.0 K, against 8.8 K in mean field. That state isn't the collinear order that was calculated. In one direction its order has next to no stiffness, since its layers or chains are hardly coupled or since couplings cancel, and a lone layer or chain of such spins never quite orders. So the Monte Carlo's figure is only an estimate: the temperature at which the order spreads across the finite sample that was simulated, or across one of its layers. Whether and where the real crystal orders would depend on its anisotropy and on quantum fluctuations, which are left out. The Curie–Weiss temperature is −5.5 K. In a ferrimagnet the Curie–Weiss temperature describes only the susceptibility far above the transition, and says little about the transition itself.", "With the same couplings, quantum spins that all had one S would have mean-field and Curie–Weiss temperatures (S + 1)/S times as large as these classical ones. But the model's moments differ in size, and if the real spins do too, no such factor holds.", "The remaining notes are on the crystal's structure and ground state.", "The crystal's relaxation began in space group Cmmm with 23 atoms in the primitive cell, and didn't keep that symmetry.", "The magnetic order is undecided, since the lowest states are too close to rank with confidence."]}, "run_times": {"this_property": ["r²SCAN+U single point, 21 runs (spin-polarised): from 18 s (23 atoms, 30 k-points) to 68 s (46 atoms, 18 k-points) on 16 vCPUs (AMD EPYC), summing to 18 min.", "UppASD, classical Heisenberg Monte Carlo temperature scan with the model's ground state (2 spins and 6 couplings per cell, supercells of some thousands of spins): 59 s on 16 vCPUs (AMD EPYC).", "Together these used 5.0 vCPU-hours."]}}